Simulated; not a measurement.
{"formula": "Tl3Y2BiSe6", "space_group": "C2/m", "property": "band gap", "method": {"name": "HSE06, without phonons or spin–orbit coupling, but for the values that name the coupling", "program": "dft", "known_error": "In our tests on 56 compounds of Tl, Pb or Bi, HSE06 without spin–orbit coupling missed the measured gap by 0.5 eV on average, and was usually too wide."}, "notes": ["The change that spin–orbit coupling makes to the gap is from HSE06 made self-consistent with it.", "In our tests on 16 gaps under 4 eV, HSE06 with the coupling was 0.2 eV narrower than measured on average, and it can be 1 eV narrower in an ionic crystal.", "Coordinates of k are in the reciprocal axes of the conventional cell."], "values": {"band_gap_eV": 1.15, "gap_type": "indirect", "valence_top_at": "zone-boundary point k = (0, 0, 0.5)", "conduction_bottom_at": "zone-boundary point k = (0, 1, 0)", "least_direct_gap_eV": 2.05, "least_direct_gap_at": "zone-boundary point k = (0, 0, 0.5)", "band_gap_with_spin_orbit_eV": 0.72, "least_direct_gap_with_spin_orbit_eV": 1.46}, "structure": {"cell": {"a": 7.239, "b": 12.542, "c": 8.015, "beta": 107.5}, "sites": [["Tl", "2a", 0, 0, 0], ["Tl", "4g", 0, 0.3343, 0], ["Y", "4h", 0, 0.1668, 0.5], ["Bi", "2d", 0, 0.5, 0.5], ["Se", "4i", 0.229, 0, 0.7091], ["Se", "8j", 0.2402, 0.3297, 0.7097]], "relaxed_in": "r²SCAN+rVV10", "starting_structure": "a calculated one from the Alexandria database"}, "ground_state": {"method": "r²SCAN+rVV10", "program": "dft", "energy_above_hull_meV_per_atom": 2, "band_gap_eV": 0.92, "band_gap_with_spin_orbit_eV": 0.51, "magnetic_order": "none"}, "run_times": {"this_property": ["HSE06 single point with band energies, 2 runs (12 atoms): 9 s (18 k-points, bands at 1 k-point) and 68 s (45 k-points, bands at 4 k-points) on 16 vCPUs.", "HSE06+SOC single point with band energies (12 atoms, 18 k-points, bands at 1 k-point): 3.1 min on 32 vCPUs (Intel Xeon).", "Together these used 2.0 vCPU-hours."]}}